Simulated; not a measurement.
{"formula": "BaSi7N10", "space_group": "Pc", "property": "point defect", "of": {"defect": "La on Ba's site"}, "method": {"name": "HSE06 supercell at one k-point, with the atoms held where r²SCAN left them after a search in PBEsol, and corrected for its size", "program": "VASP 6.6.1, with our DFT code for the band gap and the permittivities, and pydefect 0.10.1 for the correction", "known_error": "Twenty donors' levels were 0.13 eV from measured ones on average, but the eight deeper than 0.1 eV were 0.3 off and the worst 1.2."}, "notes": ["Charges from +1 to −3 were calculated, in a supercell of 72 atoms whose images lie 9.6 Å apart. There, at one mean-value k-point, away from Γ, VASP relaxed 19 defect structures with PBEsol, and then, with r²SCAN, the best at each charge that the defect held. A relaxation stops, often at its first step in the second functional, once it is predicted to gain under 4 meV more in the first or 8 meV in the second, and that gain is counted. One that runs out of steps may have up to 50 meV left. The size correction (after Kumagai and Oba) uses a static permittivity of 10.6 to 13.8 by axis.", "VASP then ran HSE06 on five of the defect's structures and on the perfect cell, with the atoms held. Those are the states that were stable in r²SCAN or might become so, with any other spin that lay lowest in PBEsol but that neither of the two could hold, and the hybrid hasn't tested any other charge. The valence-band top is the perfect cell's highest level, moved by r²SCAN's step from its k-point to the true top, and the gap of 5.3 eV is HSE06's by our DFT code.", "Where La has a partly filled d or f shell, its levels are less sure, since its structures and spins come from semilocal functionals, and a hybrid too can misplace such a shell.", "This La has its usual valence at a charge of +1, so at −3 the last electrons may be trapped on the host's atoms beside it. Only the nearest neighbours are listed, so longer bonds may be left out.", "The remaining notes are on the crystal's structure and ground state.", "The gap in r²SCAN is typically 20 to 30% too narrow, by our tests."], "caution": "Some of these results are doubtful; see the notes after them.", "structure": {"cell": {"a": 6.873, "b": 6.718, "c": 9.626, "beta": 106.22}, "sites": [["Ba", "2a", 0.0003, 0.0947, 0.0009], ["Si", "2a", 0.1103, 0.3759, 0.3648], ["Si", "2a", 0.2932, 0.3655, 0.6798], ["Si", "2a", 0.4202, 0.0269, 0.3442], ["Si", "2a", 0.476, 0.3713, 0.9851], ["Si", "2a", 0.603, 0.0276, 0.6563], ["Si", "2a", 0.6635, 0.3814, 0.2888], ["Si", "2a", 0.8508, 0.3939, 0.5996], ["N", "2a", 0.0718, 0.3885, 0.5407], ["N", "2a", 0.2154, 0.159, 0.3417], ["N", "2a", 0.2559, 0.4156, 0.8487], ["N", "2a", 0.3913, 0.1324, 0.6963], ["N", "2a", 0.4616, 0.4629, 0.1487], ["N", "2a", 0.5137, 0.1171, 0.0003], ["N", "2a", 0.6379, 0.1307, 0.307], ["N", "2a", 0.6744, 0.4996, 0.9486], ["N", "2a", 0.8009, 0.1678, 0.6546], ["N", "2a", 0.881, 0.4223, 0.2352]], "relaxed_in": "r²SCAN", "starting_structure": "a calculated one from the Materials Project"}, "values": {"host_band_gap_eV": 5.27, "stable_charges": null, "transition_levels": [{"charges": "+1/0", "above_valence_band_eV": null, "below_conduction_band_eV": null}, {"charges": "0/-1", "above_valence_band_eV": null, "below_conduction_band_eV": null}, {"charges": "-1/-3", "above_valence_band_eV": null, "below_conduction_band_eV": null}]}, "ground_state": {"method": "r²SCAN", "program": "our DFT code", "energy_above_hull_meV_per_atom": 0, "magnetic_order": "none"}, "notes_on_the_results": {"notes": ["The study in r²SCAN has these doubts. At a charge of 0 the electron settles on La, whose empty 4f levels r²SCAN puts too low, so that charge's energy and levels aren't settled. At a charge of −2 the electron settles on La, whose empty 4f levels r²SCAN puts too low, so that charge's energy and levels aren't settled. Whether a charge more negative than 0 is stable isn't known, since that turns on an energy that this method can't give. The hybrid ran only on its structures, so a level beside a charge of 0 and −2 isn't settled here either.", "As the Fermi level rises through the gap, the defect's charge seems to go from +1 to 0, then −1, then −3. (+1/0) isn't settled, and came out 4.09 eV above the valence-band top and 1.18 eV below the conduction-band bottom. (0/−1) isn't settled, and came out 4.44 eV above the valence-band top and 0.83 eV below the conduction-band bottom. (−1/−3) isn't settled, and came out 4.70 eV above the valence-band top and 0.58 eV below the conduction-band bottom. It takes more than one electron at once, but there the charge −2 lies 0.03 eV higher, so near that a negative U isn't shown.", "Counting from the valence-band top, the study from r²SCAN's energies, in the same gap, has (+1/0) at 4.10 eV; (0/−1) at 4.54 eV; (−1/−2) at 4.67 eV; (−2/−3) at 4.78 eV. Not all of that study's levels are settled.", "At a charge of +1, it has 7 N at 2.49 to 3.50 Å, where Ba had 12 N at 2.88 to 3.51 Å (of which 5 N are now 3.61 to 3.96 Å away), and lies 0.6 Å off the site. At a charge of 0, with one unpaired electron and 75% of the atoms' spin on one La, it has 7 N at 2.59 to 3.36 Å and 1 Si at 3.06 Å, where Ba had 12 N at 2.88 to 3.51 Å (of which 5 N are now 3.58 to 4.03 Å away), and lies 0.6 Å off the site. At a charge of −1, it has 7 N at 2.56 to 3.40 Å and 1 Si at 2.91 Å, where Ba had 12 N at 2.88 to 3.51 Å (of which 5 N are now 3.64 to 4.08 Å away), and lies 0.7 Å off the site. At a charge of −3, it has 7 N at 2.46 to 3.59 Å and 1 Si at 2.93 Å, where Ba had 12 N at 2.88 to 3.51 Å (of which 5 N are now 3.61 to 4.11 Å away), and lies 0.8 Å off the site.", "HSE06 often makes so wide a gap too narrow, by a few tenths of an eV or, in the widest, by over 2 eV, so levels may lie further from one edge or both than is given, and one just inside the true gap may be missed."]}, "run_times": {"this_property": ["Our DFT code, r²SCAN single point (36 atoms, 24 k-points): 26 s on 4 vCPUs (AMD EPYC).", "Our DFT code, HSE06 single point with band energies (36 atoms, 12 k-points, bands at 1 k-point): 98 s on 16 vCPUs (AMD EPYC).", "Our DFT code, r²SCAN single point with band energies (36 atoms, 48 k-points, bands at 4 k-points): 15 s on 16 vCPUs (AMD EPYC).", "Our DFT code, r²SCAN DFPT Γ-point phonons, permittivity and Born charges with their ground state (36 atoms, 24 k-points, further k-points of its own for the field's response): 1.8 min on 16 vCPUs (AMD EPYC).", "pydefect, finite-size charge corrections, 24 runs: 2 to 4 s each on 4 vCPUs, summing to 61 s.", "Its runs, timed or not, include those on the perfect crystal, and the semilocal search for the defect's structures."]}}